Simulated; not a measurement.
{"formula": "Mg2SiO4", "space_group": "Pnma", "property": "barrier to an ion's migration", "of": {"ion": "Mg", "charge": 2, "mechanism": "vacancy", "path": "the easiest that leads in all three directions"}, "method": {"name": "r²SCAN in a supercell, on paths from nudged elastic bands in the learned potential PET-MAD", "program": "Our DFT code, with UPET 0.3.1 and ASE 3.30 for the paths", "known_error": "For doubly charged ions in crystals without moments we have compared only four barriers with measurements, which plain r²SCAN missed by 0.1 to 0.3 eV, three of them too low."}, "notes": ["The barrier is the least energy, above the lowest form of one isolated vacancy, at which the hops that were found join into one network in three directions. The energy to make the vacancy, its binding to other defects, and zero-point motion are left out.", "The supercell has 56 atoms and repeats every 7.6 Å, with the crystal's lattice held. The vacancy is made by removing Mg²⁺, against a uniform background charge, so no polaron goes with it.", "The potential's own values and the size corrections come from structures that the learned potential PET-MAD relaxed and DFT didn't. The potential was trained on r²SCAN, and has no notion of charge.", "Each energy has its own size correction, for the strain between the defect and its periodic copies, which the potential finds in a cell of 224 atoms. By a sum over point charges, the charge's interaction with its copies makes the barrier too high by about 0.4 eV divided by the static permittivity, which wasn't calculated.", "An element's sites are numbered in the order in which the structure lists them.", "Fixed settings of the search for hops, unless a run says otherwise: BFGS relaxes the defect's forms to 0.015 eV/Å or for 150 steps, whichever comes first. A band starts with 5 to 9 images between its ends, and has springs of 1 eV/Å² and the improved tangent. FIRE moves it to 0.3 eV/Å or for 25 steps, and then, with its top image climbing and looser limits for the others, to 0.04 eV/Å or for 80 steps. A band that passes a resting place is split there. A top image that hasn't settled is then moved on its own, by BFGS. A hop is given up if its ends relax to other places, if over 0.12 eV/Å is left on its top image, or if an atom jumps over 2.2 Å between images. In a larger cell BFGS relaxes each form and saddle to 0.01 eV/Å or for 110 steps, with a saddle kept from moving along its band. Any band still running 120 minutes into the search is stopped, and so is any relaxation at 180 minutes.", "Fixed settings of DFT's correction of a hop: it takes up to 10 quasi-Newton steps, which start from the potential's force constants and move no atom over 0.2 Å. They end once the next is predicted to change the energy by under 0.02 eV, or 0.06 after the last that is allowed, and that change is added. A saddle whose first forces reach 0.15 eV/Å (rms) is also tested by a step off it, if any step is left.", "The remaining notes are on the crystal's structure and ground state.", "The gap in r²SCAN is typically 20 to 30% too narrow, by our tests."], "caution": "Some of these results are doubtful; see the notes after them.", "structure": {"cell": {"a": 10.184, "b": 5.974, "c": 4.752}, "sites": [["Mg", "4a", 0, 0, 0], ["Mg", "4c", 0.2232, 0.25, 0.4913], ["Si", "4c", 0.4062, 0.25, 0.9259], ["O", "4c", 0.0535, 0.25, 0.7221], ["O", "4c", 0.4085, 0.25, 0.2659], ["O", "8d", 0.163, 0.5326, 0.2764]], "relaxed_in": "r²SCAN", "starting_structure": "a measured one from the Crystallography Open Database"}, "values": {"barrier_in_all_three_directions_eV": 1.67, "hops_calculated_in_DFT": [{"between": "Mg1 and Mg2", "length_Å": 3.19, "direction": "along ⟨110⟩", "saddle_above_the_lowest_form_eV": 1.34}, {"between": "Mg1 and Mg2", "length_Å": 3.64, "saddle_above_the_lowest_form_eV": 1.67}, {"between": "Mg1 and Mg2", "length_Å": 3.58, "direction": "along ⟨112⟩", "saddle_above_the_lowest_form_eV": 1.89}], "neighbours_of_the_moving_ion": {"at_the_limiting_saddle": "3 O at 1.85 to 1.95 Å, 2 more O at 2.44 to 2.74 Å and 2 Mg at 2.76 to 2.99 Å", "nearest_other_atom_there": "O at 2.85 Å", "nearest_O_there_had_they_not_moved": "1.64 to 1.90 Å", "nearest_O_when_it_is_on_its_lattice_site": "6 at 2.05 to 2.21 Å"}, "size_correction_in_the_barrier_eV": -0.14, "by_the_learned_potential_alone": {"barrier_in_all_three_directions_eV": 1.83, "energies_along_the_limiting_hop_without_size_correction_eV": [0.0, 0.52, 1.3, 1.66, 1.87, 1.8, 1.87, 1.98, 1.52, 1.14], "limiting_hop_bows_by_Å": 0.7}}, "ground_state": {"method": "r²SCAN", "program": "our DFT code", "energy_above_hull_meV_per_atom": 0, "magnetic_order": "none"}, "notes_on_the_results": {"notes": ["As the potential relaxes it, without DFT, the vacancy is lowest at Mg1. It is 1.11 eV higher at Mg2.", "In the potential, and before any correction for the cell's size, the limiting hop has a resting place on the way, 0.18 eV below the saddle.", "On the potential's vacancy and saddle, r²SCAN found forces of 0.40 eV/Å (rms). Relaxing them in r²SCAN moved atoms by up to 0.06 Å. That took 2 steps for the vacancy and 2 steps for the saddle.", "The limiting hop has another hump, at 1.87 eV in the potential, which DFT didn't calculate, so the barrier may be higher.", "The easiest path, which crosses the crystal along b, takes 0.81 eV, by a calculation that rests partly on structures which only the potential relaxed.", "In the supercell the potential has 0.86 eV for the saddle that limits its own easiest path, and on the same structures, with no atom moved, a second potential, PET-OMat, has 0.80 eV.", "The search follows a limited number of forms and hops, and can miss a lower path. Of 7 candidate hops, 4 were followed to a saddle.", "The remaining notes are on the crystal's structure and ground state.", "Only estimates put some other structures of this formula higher, so one may still be lower. They rest partly on a stored DFT result in ABINIT's r²SCAN, shifted by a fit to the scale of our DFT code's r²SCAN, and partly on structures that a learned potential relaxed, and DFT didn't."]}, "run_times": {"this_property": ["The learned potential PET-MAD, relaxations and nudged elastic bands for a vacancy's hops (55 atoms, at least 4 paths, minima and saddles relaxed again with 223 atoms): 4.3 min on 16 vCPUs (Intel Xeon).", "The learned potential PET-MAD, finite-difference Hessian to precondition DFT's steps, 4 runs (55 atoms): 28 to 52 s each on 4 vCPUs, summing to 2.7 min.", "Our DFT code, r²SCAN single point, 13 runs (55 atoms, 1 k-point, charged cell): 6 to 12 s each on 4 vCPUs (AMD EPYC), summing to 2.0 min.", "Together these used 88 vCPU-minutes."]}}